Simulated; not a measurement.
{"formula": "LaMg2Co", "space_group": "Cmcm", "property": "Bader charges", "method": {"name": "r²SCAN, with Bader's analysis of the density", "program": "our DFT code", "known_error": "In our tests on over 100 crystals, our DFT code's and VASP's mean charges of an element differed by 0.01 e in the median, and by about 0.3 e at most, in perchlorates, where our DFT code's match a calculation with all the electrons."}, "notes": ["A Bader charge is not an oxidation state: in a salt it's usually smaller, and in an alloy it also counts how the atoms share the space.", "Our own script averages the atoms' charges, and gives any maximum of the density on a bond between two like atoms of a non-metal or metalloid to those atoms.", "Electrons between the atoms, as in an electride, count as an atom's unless the density has a maximum there.", "The remaining notes are on the crystal's structure and ground state.", "r²SCAN puts the magnetic metals Cr, Fe and Co too low in energy beside many of their compounds, so one that has been made can seem unstable, most of all where that element is among its competing phases.", "r²SCAN can give a metal moments that are too large, or that the real one lacks, and can choose the wrong order."], "caution": "The crystal's structure or ground state is in some doubt; see the notes after the results.", "structure": {"cell": {"a": 4.042, "b": 10.354, "c": 8.775}, "sites": [["La", "4c", 0, 0.0612, 0.25], ["Mg", "8f", 0, 0.3455, 0.053], ["Co", "4c", 0, 0.7748, 0.25]], "relaxed_in": "r²SCAN", "starting_structure": "a calculated one from the Alexandria database"}, "values": {"mean_charges_e": {"La": 0.96, "Mg": 0.94, "Co": -2.85}, "mean_basin_volumes_Å3": {"La": 27.5, "Mg": 12.9, "Co": 38.6}}, "ground_state": {"method": "r²SCAN", "program": "our DFT code", "energy_above_hull_meV_per_atom": 107, "magnetic_order": "antiferromagnetic"}, "notes_on_the_results": {"notes": ["The remaining notes are on the crystal's structure and ground state.", "In its magnetic order, a distortion shifts atoms by up to 0.01 Å, which is averaged out in the structure that is given."]}, "run_times": {"this_property": ["Our DFT code, r²SCAN single point with Bader charges (16 atoms, 288 k-points, spin-polarised): 74 s on 16 vCPUs (AMD EPYC)."]}}